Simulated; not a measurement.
{"formula": "BaTi2(P2O7)2", "space_group": "C2/c", "property": "band gap", "method": {"name": "HSE06, without phonons or spin–orbit coupling", "program": "dft", "known_error": "In our tests on seven magnetic oxides of Ti or V, HSE06's gap was 0.9 to 2.2 eV wider than the measured one."}, "notes": ["The least direct gap is taken within one spin.", "Excitations within a partly filled d shell can absorb light far below this gap.", "Coordinates of k are in the reciprocal axes of the conventional cell.", "The remaining notes are on the crystal's structure and ground state.", "r²SCAN+U can choose the wrong magnetic order, or give one to a crystal that really has none.", "A U can give moments to a compound with one d electron that really has none, as it does the metal SrVO₃, and VO₂, whose ions really pair."], "caution": "The crystal's structure or ground state is in some doubt; see the notes after the results.", "structure": {"cell": {"a": 10.691, "b": 10.623, "c": 9.864, "beta": 102.65}, "sites": [["Ba", "4c", 0.25, 0.25, 0], ["Ti", "4a", 0, 0, 0], ["Ti", "4e", 0, 0.4472, 0.25], ["P", "8f", 0.0578, 0.3128, 0.5596], ["P", "8f", 0.2211, 0.0445, 0.2979], ["O", "8f", 0.0187, 0.179, 0.5825], ["O", "8f", 0.0356, 0.403, 0.8929], ["O", "8f", 0.0687, 0.3365, 0.4114], ["O", "8f", 0.1471, 0.0174, 0.4091], ["O", "8f", 0.1366, 0.0811, 0.1594], ["O", "8f", 0.1839, 0.4389, 0.2056], ["O", "8f", 0.1963, 0.3287, 0.6605]], "relaxed_in": "r²SCAN+U (U = 1.4 eV on Ti)", "starting_structure": "a calculated one from the Materials Project"}, "values": {"band_gap_eV": 2.97, "gap_type": "indirect, but nearly direct", "valence_top_at": "zone-boundary point k = (0, 1, 0)", "conduction_bottom_at": "Γ", "least_direct_gap_eV": 2.98, "least_direct_gap_at": "zone-boundary point k = (0, 1, 0)", "sizes_of_the_largest_moments_within_atomic_spheres_μB": {"Ti": 0.72}}, "ground_state": {"method": "r²SCAN+U", "program": "dft", "energy_above_hull_meV_per_atom": 8, "band_gap_eV": 1.81, "magnetic_order": "ferromagnetic", "kind_of_order_is_decided_in_this_method": false}, "notes_on_the_results": {"notes": ["Both edges belong to the majority spin.", "The remaining notes are on the crystal's structure and ground state.", "The magnetic order is undecided, since the lowest states are too close to rank with confidence.", "The gap depends on the order: in r²SCAN+U and on the same k-points, another state, with a net moment of 1.0 μB per formula unit, has a gap that is 0.05 eV wider."]}, "run_times": {"this_property": ["HSE06 single point with band energies (42 atoms, 18 k-points, bands at 2 k-points, spin-polarised): 87 s on 32 vCPUs (AMD EPYC)."]}}